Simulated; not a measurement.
{"material": "amorphous La₂Si₂O₇", "defect": "Pt in place of Si", "method": "These results are calculated by density functional theory, in the hybrid HSE06 unless a key names another functional. The film is modelled by 6 periodic cells, with no surface, which were chosen from 8 for a low energy, a wide gap and few dangling bonds. First the learned potential PET-MAD-S 1.6 quenched them from the melt at about 70 K/ps, with springs to keep hot anions from pairing. r²SCAN then aged each by keeping whichever of over 100 local disturbances lowered it, and r²SCAN+rVV10 relaxed it to zero stress. Plain r²SCAN then relaxed its atoms once more. Each site is a random Si atom of a cell. The film only relaxes about the defect, and isn't melted or annealed with it, so an impurity that was there during growth may be bonded otherwise. Our plane-wave PAW DFT code relaxed each charge at fixed volume and spin, first in r²SCAN (500 eV) from distorted starts and from the neighbouring charges' structures, and then in HSE06 (450 eV) from the best of those, and at some sites also from the bond that two holes make in the cell with nothing added, at Γ. Spin–orbit coupling and zero-point motion are left out. Charged cells have Kumagai and Oba's correction, and vertical levels that of Gake et al., both in our own code, with the film's dielectric constants from perturbation theory in r²SCAN, at Γ in one to three of its cells. A carrier that is trapped away from the defect gets a point charge of its own, even in a neutral cell. Where such a neutral has one pair and no spin, the defect's point charge is shifted by the dipole of the ions' moves. With a distant carrier the correction is rough, and can be off by more than the error stated below.", "known_error": "In our tests, mostly on vacancies, H and main-group guests in oxides and nitrides, a site's thermodynamic level in HSE06 moved by 0.05 eV in VASP at the same structures (root mean square), by 0.2 in a cell four times as large, and by 0.2 with 60% more starts, which moved a mean of six sites by 0.1. Most hardly moved, and a few by 1 eV or more. Those starts moved HSE06's vertical levels by 0.4 eV, and formation energies in both HSE06 and r²SCAN by 0.2, apart from two sites in Si₃N₄. Where we compared them, HSE06's gaps of such cells lay from about 1.5 eV under measured ones (SiO₂ and AlN) to about 1 over (Nb₂O₅), so whether a level near an edge is in a real film's gap isn't settled.", "check_against_measurements": "In HSE06, eleven vertical levels in amorphous oxides were 0.9 eV from measured absorption, photoemission and detrapping energies (root mean square), which misses our bar of 0.6, though an absorption also has the attraction that these leave out. The error in a change was 1.2 eV, against 2.1 for predicting none. HSE06's thermodynamic levels in two silicate glasses failed against redox potentials in melts: under 80% of pairs were in order, and changes were worse than predicting none. A melt compensates each charge and these cells don't, and the errors follow the defect's charge, by about 1 eV for each unit.", "definitions": "A level is the Fermi level at which two relaxed charges are equal in energy, whatever barrier lies between them. A vertical level keeps the atoms of its first charge, and has no attraction between electron and hole. Each method's edges are its own highest filled and lowest empty levels of the same cell with nothing added. They can be tail states, and they and the film's own traps can lie on the miscoordinated atoms that a fast quench leaves. U is the level at which a charge gains an electron less that at which it loses one. It is given only at sites where every carrier is on or beside the defect, and the spin on the Pt changes in both steps with no bond between anions made or broken, so its mean needn't be the difference of the mean levels. A carrier counts as spread if under about half of it lies in a sphere of 15 atoms' volume. So small a cell can't hold a shallow, hydrogen-like state. A state with no unpaired electron is spin-restricted. Some vertical levels' final states were also tried with two unpaired electrons, of parallel or opposed spins, and the lowest that is on or beside the defect counts. Each method has its own state of each charge, which is the lowest that it found before any correction, except that one with a spread carrier has to be 0.7 eV lower to count, and one with a carrier trapped elsewhere 0.5 eV. Charges that weren't tried can be lower, as the film itself can trap further carriers. A bond is any contact within 0.45 Å of the covalent radii's sum that no third atom bridges at over 80°. But two cations, or two anions, that have two N or O neighbours in common count as bonded only if they share a filled orbital near the gap. Formation energies have the Fermi level at the method's own valence edge, and exchange atoms with fcc Pt and Si. They leave out what the glass itself gained, where undoing the defect shows a gain. If the Pt held all the change, its formal valence would be the charge plus 4. An atom's spin or share is that in its Voronoi cell. Where a state lists contacts between the film's cations, two that have an N or O neighbour in common appear only if they share a filled orbital near the gap. A real bond can be missing from that list.", "charges_tried": ["+1", "0", "−1", "−2", "−3", "−4"], "site": "5 of 6", "place_angstrom": [0.93, 11.26, 5.9], "bonds_of_the_Si_that_was_there_in_r2scan": "O at 1.56, O at 1.62, O at 1.66, O at 1.68 Å", "the_host_cells_atoms_by_number_of_bonds_in_r2scan": {"La": {"7": 4, "8": 13, "9": 3}, "O": {"2": 2, "3": 37, "4": 31}, "Si": {"4": 20}}, "structure_before_relaxing_made_from_the_r2scan_host": {"lattice_angstrom": [[11.786, 0.058, 0.11], [0.051, 11.281, -0.24], [0.107, -0.241, 11.636]], "positions_angstrom": {"La1": [4.78, 4.21, 3.66], "La2": [4.64, 8.33, 8.77], "La3": [4.33, 10.48, 3.99], "La4": [0.31, 7.92, 4.21], "La5": [5.18, 3.74, 9.41], "La6": [7.48, 11.22, 8.01], "La7": [5.59, -0.11, 11.48], "La8": [0.71, 4.44, 2.29], "La9": [8.58, 6.7, 8.09], "La10": [9.68, 0.58, 11.57], "La11": [11.52, 8.8, 8.54], "La12": [2.45, 5.19, 6.98], "La13": [11.77, 4.0, 9.86], "La14": [10.41, 7.96, 0.88], "La15": [6.3, 6.34, 0.72], "La16": [2.99, 0.35, 8.51], "La17": [12.07, 11.17, 2.31], "La18": [8.87, 5.41, 3.88], "La19": [8.49, 3.2, 6.7], "La20": [7.99, 10.57, 2.6], "O21": [4.79, 10.36, 1.65], "O22": [6.49, 4.02, 1.76], "O23": [2.78, 7.4, 10.29], "O24": [6.23, 8.9, 3.96], "O25": [8.56, 5.87, 1.37], "O26": [8.06, 9.65, 6.59], "O27": [0.55, 6.13, 5.84], "O28": [2.44, 9.76, 0.33], "O29": [11.92, 0.78, 7.49], "O30": [6.97, 8.13, 9.32], "O31": [4.5, 5.45, 10.89], "O32": [4.48, 1.74, 5.13], "O33": [2.77, 1.44, 0.52], "O34": [9.53, 3.14, 4.54], "O35": [11.97, 8.89, 2.26], "O36": [10.41, 8.49, 6.34], "O37": [2.8, 3.29, 2.46], "O38": [3.59, 2.59, 7.53], "O39": [2.21, 9.66, 9.34], "O40": [0.2, 4.15, 7.41], "O41": [1.77, 1.69, 9.85], "O42": [11.02, 6.5, 8.27], "O43": [6.56, 6.21, 3.85], "O44": [0.2, 0.73, 0.2], "O45": [4.75, 5.94, 8.18], "O46": [3.5, 8.15, 1.96], "O47": [9.35, 1.18, 7.39], "O48": [9.44, 8.17, 9.94], "O49": [12.16, 8.43, 10.85], "O50": [7.64, 8.42, 0.37], "O51": [4.57, 5.13, 5.78], "O52": [6.71, 3.13, 4.75], "O53": [9.6, 1.11, 2.65], "O54": [2.24, 4.91, 9.64], "O55": [4.41, 5.82, 2.05], "O56": [9.76, 5.34, 6.28], "O57": [11.77, 2.39, 3.24], "O58": [9.77, 10.25, 0.97], "O59": [2.67, 7.62, 7.2], "O60": [8.24, 7.52, 5.2], "O61": [10.84, 5.45, 0.23], "O62": [4.05, 9.81, 6.74], "O63": [7.81, 10.37, 10.43], "O64": [10.66, 1.94, 9.59], "O65": [0.79, 3.28, 0.23], "O66": [5.9, 7.36, 6.23], "O67": [2.18, 6.11, 0.66], "O68": [10.77, 6.39, 3.15], "O69": [6.58, 1.52, 6.77], "O70": [6.47, 0.42, 4.32], "O71": [4.89, 1.89, 2.09], "O72": [7.13, 4.95, 10.31], "O73": [6.96, 5.07, 7.14], "O74": [2.68, 8.84, 4.7], "O75": [7.47, 2.58, 9.24], "O76": [2.68, 0.6, 3.01], "O77": [1.42, 9.88, 6.72], "O78": [2.5, 3.5, 5.28], "O79": [9.9, 3.74, 2.1], "O80": [10.26, 10.76, 8.91], "O81": [7.21, 1.38, 1.05], "O82": [5.1, -0.34, 9.29], "O83": [2.03, 6.26, 3.23], "O84": [5.51, 2.39, 11.3], "O85": [0.24, 10.82, 4.57], "O86": [9.04, 3.42, 11.34], "O87": [2.29, 0.83, 6.03], "O88": [9.29, 4.47, 8.9], "O89": [9.38, 9.58, 4.1], "O90": [4.91, 8.66, 11.22], "Si91": [6.12, 2.6, 1.15], "Si92": [6.63, 7.56, 4.73], "Si93": [2.94, 5.83, 10.77], "Si94": [3.02, 6.6, 2.03], "Si95": [10.56, 0.88, 8.4], "Si96": [10.17, 2.49, 3.23], "Si97": [5.58, 5.83, 6.78], "Si98": [6.15, 1.7, 5.23], "Si99": [3.16, 2.26, 5.98], "Si100": [2.76, 8.93, 6.3], "Si101": [3.22, 1.8, 2.07], "Si102": [3.91, 9.25, 0.87], "Si103": [1.92, 8.78, 10.65], "Si104": [1.44, 1.59, 11.42], "Si105": [9.08, 8.95, 5.56], "Si106": [8.24, 3.81, 9.94], "Si107": [8.0, 8.72, 10.49], "Si108": [11.24, 5.53, 6.93], "Si109": [9.53, 4.71, 0.82], "Pt110": [0.93, 11.26, 5.9]}}, "gap_in_hse06_ev": 5.53, "gap_in_r2scan_ev": 4.51, "levels": [{"charges": "+1/0", "above_valence_edge_in_hse06_ev": 1.32, "below_conduction_edge_in_hse06_ev": 4.21, "above_valence_edge_in_r2scan_ev": 0.35, "notes_on_hse06": ["Here a carrier lies mainly on the film's atoms beyond the defect's first neighbours at charge +1, in a trap that the film has anyway or that the defect made."]}, {"charges": "0/−1", "above_valence_edge_in_hse06_ev": 1.42, "below_conduction_edge_in_hse06_ev": 4.11, "above_valence_edge_in_r2scan_ev": 0.89}, {"charges": "−1/−2", "above_valence_edge_in_hse06_ev": 2.07, "below_conduction_edge_in_hse06_ev": 3.46, "above_valence_edge_in_r2scan_ev": 1.6}, {"charges": "−2/−3", "above_valence_edge_in_hse06_ev": 3.14, "below_conduction_edge_in_hse06_ev": 2.39, "above_valence_edge_in_r2scan_ev": 2.48}, {"charges": "−3/−4", "above_valence_edge_in_hse06_ev": 3.58, "below_conduction_edge_in_hse06_ev": 1.95, "above_valence_edge_in_r2scan_ev": 3.02}], "vertical_levels": [{"from_charge": "0", "to_charge": "+1", "above_valence_edge_in_hse06_ev": -0.23, "below_conduction_edge_in_hse06_ev": 5.76, "notes_on_hse06": ["Here it lies within the valence band."]}, {"from_charge": "0", "to_charge": "−1", "above_valence_edge_in_hse06_ev": 3.57, "below_conduction_edge_in_hse06_ev": 1.96}, {"from_charge": "−1", "to_charge": "0", "above_valence_edge_in_hse06_ev": 0.12, "below_conduction_edge_in_hse06_ev": 5.41}, {"from_charge": "−1", "to_charge": "−2", "above_valence_edge_in_hse06_ev": 3.4, "below_conduction_edge_in_hse06_ev": 2.13}, {"from_charge": "−2", "to_charge": "−1", "above_valence_edge_in_hse06_ev": 0.86, "below_conduction_edge_in_hse06_ev": 4.67}, {"from_charge": "−2", "to_charge": "−3", "above_valence_edge_in_hse06_ev": 5.97, "below_conduction_edge_in_hse06_ev": -0.44, "notes_on_hse06": ["Here it lies within the conduction band."]}, {"from_charge": "−3", "to_charge": "−2", "above_valence_edge_in_hse06_ev": 1.48, "below_conduction_edge_in_hse06_ev": 4.05}, {"from_charge": "−3", "to_charge": "−4", "above_valence_edge_in_hse06_ev": 5.37, "below_conduction_edge_in_hse06_ev": 0.16}, {"from_charge": "−4", "to_charge": "−3", "above_valence_edge_in_hse06_ev": 1.63, "below_conduction_edge_in_hse06_ev": 3.9}], "u_by_charge_in_hse06_ev": {"−1": 0.66, "−2": 1.07, "−3": 0.44}, "states_in_hse06": [{"charge": "+1", "unpaired_electrons": 1, "carriers": "some trapped elsewhere in the film", "lowest_of_the_charges_tried_at_fermi_levels": "below 1.32 eV", "formation_energy_in_r2scan_ev": 8.81, "correction_included_in_hse06_ev": 0.38, "bonds_of_the_added_Pt": "O at 1.85, O at 2.02, O at 2.05, O at 2.06 Å", "new_bonds_between_anions": ["O35–O58 at 1.45 Å"], "atoms_with_most_spin": [{"atom": "O85", "spin": 0.53, "from_the_added_atom_angstrom": 1.9, "bonds": "Pt at 1.85, La at 2.44, La at 2.72 Å"}, {"atom": "Pt110", "spin": 0.38}], "trapped_pairs": [{"what": "two holes, in a new bond", "mainly_on": [{"atom": "O35", "from_the_added_atom_angstrom": 4.5, "bonds": "O at 1.45, La at 2.37, La at 2.44, La at 2.52 Å"}, {"atom": "O58", "from_the_added_atom_angstrom": 3.9, "bonds": "O at 1.45, La at 2.44, La at 2.54 Å"}]}], "other_minima": [{"uncorrected_energy_over_this_in_hse06_ev": 0.68, "unpaired_electrons": 1, "carriers": "on or beside the defect"}, {"uncorrected_energy_over_this_in_hse06_ev": 1.22, "unpaired_electrons": 3, "carriers": "on or beside the defect"}, {"uncorrected_energy_over_this_in_hse06_ev": 1.38, "unpaired_electrons": 3, "carriers": "on or beside the defect"}], "unpaired_electrons_tried_in_either_method": [1, 3, 5], "starts": {"HSE06": 8, "r²SCAN": 33}, "largest_force_ev_per_angstrom": 0.036, "relaxed_positions_of_atoms_that_moved_over_0.15_angstrom": {"La1": [4.9, 4.34, 3.61], "La3": [4.24, 10.66, 4.23], "La6": [7.32, 11.18, 8.0], "La7": [5.57, -0.23, 11.56], "La9": [8.45, 6.59, 8.45], "La10": [9.53, 0.82, 11.58], "La14": [10.37, 7.71, 0.8], "La15": [6.22, 6.45, 0.51], "La16": [2.45, 0.26, 8.16], "La17": [12.48, 11.42, 2.37], "La19": [8.64, 3.18, 6.69], "La20": [8.07, 10.35, 2.98], "O21": [4.59, 10.38, 1.81], "O22": [6.3, 4.1, 1.48], "O24": [6.16, 9.03, 4.09], "O26": [8.27, 9.08, 7.33], "O27": [0.55, 6.27, 5.93], "O30": [6.97, 7.91, 9.94], "O32": [4.74, 2.06, 5.02], "O33": [2.53, 1.42, 0.66], "O35": [11.67, 9.12, 2.18], "O36": [10.56, 8.41, 6.2], "O37": [2.89, 3.46, 2.39], "O38": [3.72, 2.73, 7.52], "O41": [1.58, 1.59, 9.86], "O42": [10.88, 6.53, 8.32], "O43": [6.71, 6.32, 3.86], "O44": [0.0, 0.78, 0.31], "O45": [4.97, 5.96, 8.2], "O46": [3.04, 8.23, 2.08], "O47": [9.45, 0.99, 7.55], "O48": [9.48, 8.12, 10.21], "O50": [8.0, 8.9, 0.73], "O51": [4.68, 5.23, 5.73], "O52": [6.96, 3.26, 4.6], "O53": [9.55, 1.0, 2.53], "O55": [4.48, 6.12, 2.09], "O57": [11.73, 2.33, 3.12], "O58": [10.33, 9.22, 2.71], "O59": [2.96, 7.47, 7.14], "O60": [8.35, 7.95, 4.88], "O61": [10.71, 5.38, 0.15], "O64": [10.53, 2.03, 9.75], "O66": [6.18, 7.35, 6.27], "O68": [10.87, 6.31, 3.04], "O69": [6.86, 1.48, 6.55], "O70": [6.54, 0.53, 4.11], "O71": [4.88, 1.91, 1.93], "O72": [7.17, 4.93, 10.17], "O73": [7.07, 4.98, 7.09], "O76": [2.75, 0.84, 3.13], "O77": [1.35, 9.54, 6.88], "O80": [10.52, 10.8, 9.26], "O81": [7.16, 1.49, 0.84], "O82": [5.31, -0.62, 9.36], "O84": [5.35, 2.27, 11.12], "O85": [0.03, 10.62, 4.49], "O86": [8.9, 3.35, 11.35], "O87": [2.78, 0.83, 5.96], "O89": [9.09, 10.44, 5.16], "O90": [4.91, 8.45, 11.58], "Si91": [6.0, 2.65, 0.92], "Si95": [10.69, 0.87, 8.66], "Si98": [6.37, 1.83, 5.04], "Si99": [3.39, 2.32, 5.95], "Si102": [3.78, 9.23, 1.06], "Si104": [1.27, 1.58, 11.43], "Si105": [9.1, 8.98, 5.95], "Si107": [8.1, 8.81, 10.73], "Pt110": [-1.08, 11.34, 5.78]}}, {"charge": "0", "unpaired_electrons": 0, "carriers": "on or beside the defect", "lowest_of_the_charges_tried_at_fermi_levels": "above 1.32 eV and below 1.42 eV", "formation_energy_in_r2scan_ev": 9.16, "bonds_of_the_added_Pt": "O at 1.77, O at 1.99, O at 2.04, O at 2.07, O at 2.11 Å", "other_minima": [{"uncorrected_energy_over_this_in_hse06_ev": 0.23, "unpaired_electrons": 2}, {"uncorrected_energy_over_this_in_hse06_ev": 0.22, "unpaired_electrons": 0, "carriers": "some trapped elsewhere in the film"}, {"uncorrected_energy_over_this_in_hse06_ev": 0.93, "unpaired_electrons": 2, "carriers": "some trapped elsewhere in the film"}], "unpaired_electrons_tried_in_either_method": [0, 2, 4], "starts": {"HSE06": 5, "r²SCAN": 39}, "largest_force_ev_per_angstrom": 0.01, "relaxed_positions_of_atoms_that_moved_over_0.15_angstrom": {"La4": [0.5, 7.79, 4.04], "La7": [5.46, -0.06, 11.42], "La9": [8.43, 6.61, 8.3], "La10": [9.48, 0.57, 11.74], "La11": [11.17, 9.04, 8.63], "La16": [2.83, 0.31, 8.4], "La17": [12.35, 11.17, 2.11], "La18": [9.04, 5.44, 3.87], "La20": [8.03, 10.71, 2.91], "O24": [6.28, 9.01, 4.1], "O26": [8.81, 9.06, 7.34], "O28": [2.31, 9.62, 0.44], "O29": [11.93, 0.21, 8.16], "O32": [4.37, 1.64, 5.31], "O33": [2.62, 1.33, 0.64], "O35": [11.81, 8.97, 2.26], "O36": [10.9, 9.34, 5.85], "O39": [2.44, 9.69, 9.47], "O40": [0.21, 4.39, 7.49], "O42": [10.82, 6.79, 8.11], "O43": [6.9, 6.39, 3.84], "O46": [3.66, 8.01, 1.86], "O47": [9.52, 1.24, 7.48], "O48": [9.34, 8.17, 10.14], "O50": [7.46, 8.31, 0.43], "O51": [4.64, 5.39, 5.66], "O52": [6.59, 3.11, 4.9], "O55": [4.51, 5.7, 2.1], "O58": [9.52, 10.18, 1.09], "O59": [2.93, 7.54, 7.08], "O60": [8.63, 8.0, 4.93], "O63": [7.62, 10.33, 10.54], "O64": [10.71, 2.0, 9.79], "O66": [6.41, 7.32, 6.29], "O67": [2.28, 6.0, 0.63], "O68": [10.92, 6.32, 3.06], "O69": [6.65, 1.38, 6.8], "O70": [6.28, 0.52, 4.25], "O73": [6.94, 4.9, 7.18], "O77": [1.42, 9.6, 6.94], "O80": [9.83, 10.94, 9.22], "O85": [-0.09, 11.27, 4.19], "O87": [1.98, 0.95, 6.17], "O89": [8.65, 10.61, 5.14], "O90": [4.79, 8.83, 11.14], "Si92": [6.94, 7.72, 4.74], "Si94": [3.13, 6.49, 1.98], "Si95": [10.52, 0.89, 8.68], "Si98": [6.04, 1.67, 5.34], "Si99": [2.99, 2.25, 6.04], "Si105": [9.25, 9.31, 5.8], "Si107": [7.84, 8.7, 10.61], "Si108": [11.19, 5.69, 6.94], "Pt110": [0.39, 10.9, 5.85]}}, {"charge": "−1", "unpaired_electrons": 1, "carriers": "on or beside the defect", "lowest_of_the_charges_tried_at_fermi_levels": "above 1.42 eV and below 2.07 eV", "formation_energy_in_r2scan_ev": 10.05, "correction_included_in_hse06_ev": -0.06, "bonds_of_the_added_Pt": "O at 1.84, O at 2.05, O at 2.06, O at 2.07 Å", "atoms_with_most_spin": [{"atom": "O85", "spin": 0.56, "from_the_added_atom_angstrom": 1.8, "bonds": "Pt at 1.84, La at 2.44, La at 2.69 Å"}, {"atom": "Pt110", "spin": 0.36}], "other_minima": [{"uncorrected_energy_over_this_in_hse06_ev": 0.14, "unpaired_electrons": 1}, {"uncorrected_energy_over_this_in_hse06_ev": 0.38, "unpaired_electrons": 1}, {"uncorrected_energy_over_this_in_hse06_ev": 1.06, "unpaired_electrons": 3}], "unpaired_electrons_tried_in_either_method": [1, 3], "starts": {"HSE06": 4, "r²SCAN": 36}, "largest_force_ev_per_angstrom": 0.009, "relaxed_positions_of_atoms_that_moved_over_0.15_angstrom": {"La3": [4.22, 10.72, 4.11], "La4": [0.47, 7.88, 4.2], "La6": [7.37, 11.08, 8.03], "La7": [5.39, -0.01, 11.37], "La9": [8.48, 6.67, 8.4], "La10": [9.56, 0.52, 11.67], "La11": [11.55, 8.9, 8.35], "La16": [2.56, 0.25, 8.15], "La19": [8.62, 3.22, 6.77], "O21": [4.59, 10.39, 1.67], "O24": [6.09, 9.06, 4.02], "O26": [8.29, 9.12, 7.12], "O28": [2.23, 9.57, 0.45], "O29": [11.88, 0.68, 7.61], "O30": [6.82, 8.09, 9.47], "O32": [4.72, 2.02, 5.12], "O34": [9.67, 3.16, 4.61], "O35": [11.74, 8.97, 2.33], "O36": [10.54, 8.36, 6.05], "O38": [3.69, 2.72, 7.56], "O41": [1.64, 1.62, 9.8], "O42": [10.93, 6.64, 8.28], "O43": [6.62, 6.37, 3.67], "O45": [4.92, 5.98, 8.17], "O46": [3.8, 7.9, 1.62], "O47": [9.44, 1.01, 7.46], "O48": [9.22, 8.06, 10.27], "O50": [7.26, 8.51, 0.53], "O52": [6.97, 3.23, 4.79], "O55": [4.39, 5.58, 2.0], "O58": [9.53, 10.17, 1.04], "O59": [3.04, 7.44, 6.95], "O60": [8.32, 7.93, 4.72], "O64": [10.55, 1.98, 9.72], "O66": [6.19, 7.31, 6.16], "O69": [6.84, 1.44, 6.68], "O70": [6.49, 0.56, 4.19], "O77": [1.41, 9.46, 6.78], "O78": [2.65, 3.55, 5.28], "O80": [10.27, 10.75, 9.18], "O82": [5.18, -0.3, 9.15], "O85": [0.1, 10.53, 4.54], "O87": [2.7, 0.85, 5.95], "O89": [9.17, 10.39, 4.87], "O90": [4.66, 9.02, 11.03], "Si92": [6.65, 7.69, 4.59], "Si94": [3.08, 6.47, 1.89], "Si95": [10.61, 0.83, 8.64], "Si98": [6.36, 1.81, 5.19], "Si99": [3.35, 2.32, 6.01], "Si105": [9.11, 8.98, 5.73], "Si107": [7.77, 8.73, 10.66], "Pt110": [-1.08, 11.27, 5.74]}}, {"charge": "−2", "unpaired_electrons": 0, "carriers": "on or beside the defect", "lowest_of_the_charges_tried_at_fermi_levels": "above 2.07 eV and below 3.14 eV", "formation_energy_in_r2scan_ev": 11.65, "correction_included_in_hse06_ev": 0.09, "bonds_of_the_added_Pt": "O at 1.94, O at 2.06, O at 2.10, O at 2.11 Å", "other_minima": [{"uncorrected_energy_over_this_in_hse06_ev": 0.08, "unpaired_electrons": 0}, {"uncorrected_energy_over_this_in_hse06_ev": 0.86, "unpaired_electrons": 2}], "unpaired_electrons_tried_in_either_method": [0, 2], "starts": {"HSE06": 3, "r²SCAN": 34}, "largest_force_ev_per_angstrom": 0.008, "relaxed_positions_of_atoms_that_moved_over_0.15_angstrom": {"La3": [4.21, 10.72, 4.1], "La4": [0.45, 7.98, 4.22], "La7": [5.41, -0.02, 11.37], "La9": [8.52, 6.67, 8.41], "La10": [9.62, 0.5, 11.7], "La11": [11.52, 8.94, 8.3], "La16": [2.51, 0.25, 8.12], "La19": [8.63, 3.23, 6.75], "O21": [4.6, 10.41, 1.65], "O24": [6.09, 9.05, 3.98], "O26": [8.23, 9.12, 7.11], "O27": [0.61, 6.22, 5.94], "O28": [2.27, 9.61, 0.37], "O29": [11.88, 0.59, 7.65], "O30": [6.85, 8.06, 9.5], "O32": [4.72, 2.03, 5.12], "O34": [9.67, 3.2, 4.61], "O36": [10.47, 8.29, 6.09], "O38": [3.69, 2.72, 7.56], "O42": [10.95, 6.64, 8.31], "O43": [6.59, 6.35, 3.67], "O45": [4.95, 5.96, 8.18], "O46": [3.76, 7.94, 1.64], "O47": [9.44, 1.08, 7.5], "O48": [9.25, 8.06, 10.28], "O49": [12.11, 8.38, 10.7], "O50": [7.3, 8.51, 0.56], "O52": [6.96, 3.22, 4.78], "O55": [4.39, 5.62, 2.0], "O58": [9.61, 10.16, 1.12], "O59": [3.12, 7.43, 6.96], "O60": [8.29, 7.89, 4.74], "O64": [10.6, 1.97, 9.75], "O66": [6.13, 7.33, 6.14], "O69": [6.85, 1.44, 6.67], "O70": [6.47, 0.55, 4.19], "O74": [2.81, 8.84, 4.58], "O77": [1.4, 9.37, 6.73], "O78": [2.65, 3.56, 5.28], "O80": [10.2, 10.76, 9.18], "O82": [5.26, -0.34, 9.15], "O85": [-0.03, 10.39, 4.41], "O87": [2.69, 0.87, 5.93], "O89": [9.12, 10.34, 4.82], "O90": [4.72, 8.98, 11.04], "Si92": [6.62, 7.68, 4.58], "Si94": [3.07, 6.5, 1.91], "Si95": [10.61, 0.83, 8.64], "Si98": [6.36, 1.8, 5.19], "Si99": [3.35, 2.33, 6.0], "Si100": [2.82, 8.82, 6.2], "Si105": [9.08, 8.97, 5.74], "Si107": [7.8, 8.71, 10.69], "Pt110": [-1.16, 11.22, 5.75]}}, {"charge": "−3", "unpaired_electrons": 1, "carriers": "on or beside the defect", "lowest_of_the_charges_tried_at_fermi_levels": "above 3.14 eV and below 3.58 eV", "formation_energy_in_r2scan_ev": 14.13, "correction_included_in_hse06_ev": 0.26, "bonds_of_the_added_Pt": "O at 2.00, O at 2.07, O at 2.24 Å", "atoms_with_most_spin": [{"atom": "Pt110", "spin": 0.77}, {"atom": "O89", "spin": 0.14, "from_the_added_atom_angstrom": 2.2, "bonds": "Si at 1.63, Pt at 2.24, La at 2.56, La at 2.57 Å"}], "other_minima": [{"uncorrected_energy_over_this_in_hse06_ev": 0.29, "unpaired_electrons": 1}], "unpaired_electrons_tried_in_either_method": [1, 3], "starts": {"HSE06": 2, "r²SCAN": 32}, "largest_force_ev_per_angstrom": 0.024, "relaxed_positions_of_atoms_that_moved_over_0.15_angstrom": {"La3": [4.27, 10.67, 4.09], "La9": [8.5, 6.49, 8.67], "La10": [9.47, 0.51, 11.72], "La11": [11.41, 9.01, 8.35], "La16": [2.54, 0.27, 8.2], "La18": [8.95, 5.56, 3.9], "La19": [8.69, 3.25, 6.67], "La20": [8.45, 10.56, 3.16], "O21": [4.54, 10.46, 1.65], "O24": [5.98, 8.96, 4.09], "O26": [8.21, 8.65, 7.57], "O28": [2.28, 9.76, 0.26], "O29": [12.03, 0.12, 8.35], "O30": [6.85, 7.67, 9.99], "O32": [4.73, 2.0, 5.12], "O34": [9.73, 3.35, 4.56], "O35": [12.16, 8.84, 2.18], "O36": [10.42, 8.47, 6.18], "O38": [3.71, 2.7, 7.57], "O39": [2.44, 9.57, 9.27], "O42": [10.94, 6.61, 8.35], "O46": [3.45, 8.11, 1.81], "O47": [9.88, 1.39, 7.41], "O48": [9.33, 8.04, 10.4], "O49": [12.15, 8.48, 10.64], "O50": [7.55, 8.43, 0.83], "O52": [6.97, 3.21, 4.68], "O53": [9.39, 1.33, 2.62], "O56": [9.73, 5.47, 6.36], "O58": [9.84, 10.25, 1.17], "O59": [3.12, 7.41, 6.94], "O60": [8.23, 7.88, 4.91], "O63": [7.68, 10.19, 10.65], "O64": [10.66, 1.89, 9.9], "O66": [6.07, 7.28, 6.24], "O68": [10.75, 6.55, 3.12], "O69": [6.89, 1.54, 6.67], "O70": [6.55, 0.51, 4.21], "O72": [7.22, 4.75, 10.28], "O73": [7.03, 4.96, 7.22], "O75": [7.57, 2.28, 9.36], "O77": [1.27, 9.24, 6.64], "O79": [10.0, 3.87, 2.15], "O80": [9.77, 10.86, 9.04], "O81": [7.1, 1.45, 0.86], "O82": [5.42, -0.55, 9.15], "O84": [5.33, 2.41, 11.24], "O85": [-1.11, 10.27, 3.83], "O86": [9.04, 3.32, 11.47], "O87": [2.66, 0.87, 5.99], "O88": [9.38, 4.21, 8.99], "O89": [8.46, 10.34, 5.7], "O90": [4.77, 8.85, 11.16], "Si91": [6.0, 2.63, 1.04], "Si95": [10.65, 0.81, 8.73], "Si98": [6.38, 1.79, 5.15], "Si99": [3.36, 2.31, 6.0], "Si100": [2.76, 8.81, 6.21], "Si102": [3.77, 9.34, 0.84], "Si105": [8.88, 8.83, 6.11], "Si106": [8.3, 3.56, 10.01], "Si107": [7.88, 8.59, 10.91], "Si108": [11.21, 5.69, 7.02], "Pt110": [-1.45, 11.49, 5.38]}}, {"charge": "−4", "unpaired_electrons": 0, "carriers": "on or beside the defect", "lowest_of_the_charges_tried_at_fermi_levels": "above 3.58 eV", "formation_energy_in_r2scan_ev": 17.14, "correction_included_in_hse06_ev": 1.09, "bonds_of_the_added_Pt": "O at 2.01, O at 2.02, La at 3.04 Å", "other_minima": [{"uncorrected_energy_over_this_in_hse06_ev": 0.35, "unpaired_electrons": 0}], "unpaired_electrons_tried_in_either_method": [0, 2], "starts": {"HSE06": 2, "r²SCAN": 25}, "largest_force_ev_per_angstrom": 0.021, "relaxed_positions_of_atoms_that_moved_over_0.15_angstrom": {"La1": [5.1, 4.26, 3.56], "La3": [4.24, 10.54, 4.21], "La4": [0.55, 7.85, 4.06], "La5": [4.63, 3.56, 9.48], "La7": [5.42, -0.3, 11.32], "La8": [0.81, 4.32, 2.39], "La10": [9.49, 0.76, 11.65], "La11": [11.16, 9.26, 8.37], "La12": [2.46, 5.09, 6.86], "La13": [11.68, 4.31, 9.89], "La14": [10.32, 8.13, 0.95], "La15": [6.3, 6.35, 0.38], "La16": [2.6, 0.22, 8.2], "La17": [12.38, 11.31, 1.95], "La18": [9.11, 6.06, 3.79], "La19": [8.67, 3.28, 6.43], "La20": [8.05, 10.31, 2.66], "O22": [6.33, 3.95, 1.45], "O23": [2.63, 7.4, 10.25], "O24": [6.0, 8.86, 4.23], "O25": [8.43, 5.74, 1.46], "O26": [8.7, 9.14, 7.4], "O29": [12.12, 0.26, 8.52], "O30": [6.91, 7.8, 9.61], "O32": [4.64, 2.12, 5.0], "O33": [2.62, 1.41, 0.74], "O34": [9.7, 3.55, 4.3], "O35": [11.97, 9.19, 2.34], "O36": [10.65, 8.5, 5.78], "O37": [2.98, 3.36, 2.52], "O39": [2.94, 9.77, 9.56], "O40": [0.18, 4.43, 7.5], "O41": [2.33, 1.84, 9.94], "O42": [10.91, 6.79, 8.17], "O43": [6.64, 6.21, 4.07], "O44": [0.25, 0.9, 0.0], "O45": [4.77, 5.63, 8.18], "O46": [3.27, 8.16, 2.16], "O47": [10.37, 1.91, 7.35], "O49": [12.24, 8.92, 10.53], "O52": [6.97, 3.02, 4.53], "O53": [9.3, 1.27, 2.68], "O55": [4.6, 6.01, 1.99], "O56": [9.79, 5.51, 6.25], "O57": [11.7, 2.22, 3.13], "O58": [9.78, 10.41, 0.93], "O59": [3.04, 7.36, 7.08], "O60": [8.15, 7.73, 5.41], "O61": [10.57, 5.63, 0.05], "O63": [7.68, 10.27, 10.45], "O64": [10.89, 2.21, 9.91], "O65": [0.94, 3.46, 0.16], "O66": [5.91, 7.25, 6.45], "O68": [11.2, 6.26, 2.89], "O70": [6.34, 0.34, 4.32], "O72": [6.87, 4.65, 10.12], "O73": [7.06, 4.99, 7.01], "O75": [7.71, 2.25, 9.26], "O77": [1.38, 9.37, 7.07], "O78": [2.34, 3.4, 5.29], "O79": [10.1, 3.66, 1.8], "O80": [9.78, 11.31, 9.05], "O81": [7.08, 1.29, 0.82], "O82": [5.42, -0.61, 9.13], "O83": [2.26, 6.05, 3.32], "O84": [5.28, 2.14, 11.18], "O85": [-2.68, 8.21, 2.76], "O86": [8.87, 3.46, 11.32], "O87": [2.74, 0.73, 5.94], "O89": [8.81, 10.26, 4.89], "O90": [4.84, 8.35, 11.45], "Si91": [5.99, 2.48, 0.96], "Si92": [6.55, 7.56, 4.93], "Si95": [10.8, 1.14, 8.72], "Si96": [10.11, 2.56, 3.11], "Si97": [5.61, 5.64, 6.8], "Si100": [2.7, 8.77, 6.39], "Si102": [3.84, 9.16, 1.03], "Si103": [2.03, 8.91, 10.56], "Si104": [1.55, 1.75, 11.34], "Si105": [9.14, 8.99, 5.83], "Si106": [8.13, 3.68, 9.85], "Si108": [11.24, 5.78, 6.93], "Pt110": [-2.08, 11.68, 5.8]}}]}